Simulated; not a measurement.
{"formula": "Mg3Zr12Ti", "space_group": "P4/mmm", "property": "relaxed structure and formation energy", "method": {"name": "r²SCAN", "program": "dft", "known_error": "On alloys and other crystals with few anions or none in our tests, it missed measured formation enthalpies by 0.05 eV per atom and volumes by 1.5% on average. Its competing phases and elements may have used any of our builds. Put on one zero, their energies agreed within 0.13 meV per atom in nine of ten, but about one magnetic run in fifty ended in another state."}, "notes": ["A learned potential took the relaxation's first steps, and DFT finished it. No distortion of lower symmetry was looked for, except any that an order of spins or orbitals brings, so the crystal may be unstable against one.", "The hull is built from a list of measured and predicted phases of these elements, in the same method. Most of those were relaxed by a learned potential and then loosely by DFT, which in a few left the potential's cell as it was.", "In our tests the cohesive energies of 22 transition metals missed by 0.4 eV per atom on average, and a compound carries its elements' errors in proportion.", "The states at the Fermi level are averaged over about 0.1 eV.", "A label such as Mg1 counts that element's sites, in the structure's order.", "The formation energy is relative to hcp Mg, ω-Zr (lower in r²SCAN than its usual form) and ω-Ti (lower in r²SCAN than its usual form).", "Our list of phases has no other structure of this formula, so none was compared."], "structure": {"cell": {"a": 4.478, "c": 17.84}, "sites": [["Mg", "1a", 0, 0, 0], ["Mg", "2g", 0, 0, 0.2508], ["Zr", "1c", 0.5, 0.5, 0], ["Zr", "1d", 0.5, 0.5, 0.5], ["Zr", "2h", 0.5, 0.5, 0.2488], ["Zr", "4i", 0, 0.5, 0.1259], ["Zr", "4i", 0, 0.5, 0.3793], ["Ti", "1b", 0, 0, 0.5]], "relaxed_in": "r²SCAN", "before_relaxation": {"source": "a calculated one from the Alexandria database", "space_group": "P4/mmm", "cell": {"a": 4.475, "c": 17.833}, "sites": [["Mg", "1a", 0, 0, 0], ["Mg", "2g", 0, 0, 0.2508], ["Zr", "1c", 0.5, 0.5, 0], ["Zr", "1d", 0.5, 0.5, 0.5], ["Zr", "2h", 0.5, 0.5, 0.2493], ["Zr", "4i", 0, 0.5, 0.1259], ["Zr", "4i", 0, 0.5, 0.3791], ["Ti", "1b", 0, 0, 0.5]]}}, "values": {"formation_energy_eV_per_atom": 0.051, "energy_above_hull_meV_per_atom": 60, "cohesive_energy_eV_per_atom": 4.83, "band_gap_eV": 0.0, "states_at_fermi_level_per_eV_per_atom": 1.09, "unenhanced_sommerfeld_coefficient_mJ_per_K2_per_mol_of_atoms": 2.58, "density_g_per_cm3": 5.64, "volume_Å3_per_atom": 22.36, "magnetic_order": "none", "dimensions_of_bonding": 3, "is_polar": false, "nearest_neighbours_Å": {"Zr–Ti": 3.11, "Zr–Zr": 3.11, "Mg–Zr": 3.16}, "neighbours": {"Mg1 and Mg2": "12 Zr at 3.16 to 3.20 Å [cuboctahedron]", "Zr1, Zr3 and Zr4": "4 Mg at 3.16 to 3.17 Å and 8 Zr at 3.13 to 3.23 Å [cuboctahedron]", "Zr2": "8 Zr at 3.11 Å and 4 Ti at 3.17 Å [cuboctahedron]", "Zr5": "8 Zr (2 at 3.11, 4 at 3.17 and 2 at 3.23 Å), 2 Ti at 3.11 Å and 2 Mg at 3.20 Å [cuboctahedron]", "Ti": "12 Zr (8 at 3.11 and 4 at 3.17 Å) [cuboctahedron]"}, "lowest_mixture_of_other_formulas": [{"formula": "Zr", "share_of_atoms": 0.562}, {"formula": "MgZr", "space_group": "P4/nmm", "share_of_atoms": 0.375, "formation_energy_eV_per_atom": -0.023, "structure_is_from": "OQMD"}, {"formula": "Ti", "share_of_atoms": 0.062}], "energy_above_that_mixture_meV_per_atom": 60}, "notes_on_the_results": {"notes": ["No lower state came from starting with parallel or opposed spins."]}, "run_times": {"relaxation_and_ground_state": ["The learned potential PET-MAD, first guess at the structure, which DFT may not use (16 atoms): 15 s on 4 vCPUs (AMD EPYC).", "r²SCAN single point, 17 runs (16 atoms): from 15 s (98 k-points, light settings) to 54 s (98 k-points, spin-polarised, light settings) on 4 vCPUs (AMD EPYC), summing to 9.3 min.", "r²SCAN single point, 3 runs: from 14 s (16 atoms, 676 k-points) to 25 s (32 atoms, 64 k-points, spin-polarised, light settings) on 16 vCPUs (AMD EPYC), summing to 57 s.", "r²SCAN relaxation (16 atoms, 128 k-points, 5 steps): 13 s on 16 vCPUs (AMD EPYC).", "r²SCAN single point with band energies (16 atoms, 243 k-points, bands at 77 k-points): 12 s on 16 vCPUs (AMD EPYC).", "Together these used 60 vCPU-minutes."]}}